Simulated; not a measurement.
{"formula": "MgIn2Br3Cl", "space_group": "Immm", "property": "relaxed structure and formation energy", "method": {"name": "r²SCAN+rVV10", "program": "dft"}, "notes": ["A learned potential took the relaxation's first steps, and DFT finished it. No distortion of lower symmetry was looked for, except any that an order of spins or orbitals brings, so the crystal may be unstable against one.", "The hull is built from a list of measured and predicted phases of these elements, in the same method. Most of those were relaxed by a learned potential and then loosely by DFT, which in a few left the potential's cell as it was.", "A label such as Br1 counts that element's sites, in the structure's order.", "The formation energy is relative to hcp Mg, fcc In, solid Br₂ and Cl₂ molecules.", "Our list of phases has no other structure of this formula, so none was compared.", "The gap of a halide in r²SCAN+rVV10 is typically 25 to 35% too narrow, by our tests."], "structure": {"cell": {"a": 4.857, "b": 5.208, "c": 16.537}, "sites": [["Mg", "2a", 0, 0, 0], ["In", "4i", 0, 0, 0.356], ["Br", "2d", 0.5, 0, 0.5], ["Br", "4i", 0, 0, 0.1632], ["Cl", "2b", 0, 0.5, 0.5]], "relaxed_in": "r²SCAN+rVV10", "before_relaxation": {"source": "a calculated one from the Alexandria database", "space_group": "Immm", "cell": {"a": 4.943, "b": 5.324, "c": 16.776}, "sites": [["Mg", "2a", 0, 0, 0], ["In", "4i", 0, 0, 0.3564], ["Br", "2d", 0.5, 0, 0.5], ["Br", "4i", 0, 0, 0.1616], ["Cl", "2b", 0, 0.5, 0.5]]}}, "values": {"formation_energy_eV_per_atom": -1.204, "energy_above_hull_meV_per_atom": 63, "cohesive_energy_eV_per_atom": 3.04, "band_gap_eV": 2.81, "gap_is_direct": true, "least_direct_gap_eV": 2.81, "density_g_per_cm3": 4.2, "volume_Å3_per_atom": 29.88, "magnetic_order": "none", "dimensions_of_bonding": 3, "is_polar": false, "nearest_neighbours_Å": {"Mg–Cl": 2.43, "Mg–Br": 2.6, "In–Br": 3.19}, "neighbours": {"Mg": "2 Cl at 2.43 Å and 4 Br (2 at 2.60 and 2 at 2.70 Å) [MgCl₂Br₄ octahedron]", "In": "7 Br (1 at 3.19, 2 at 3.40 and 4 at 3.58 Å)", "Br1": "2 Mg at 2.60 Å (180° apart) and 4 In at 3.40 Å", "Br2": "1 Mg at 2.70 Å and 5 In (1 at 3.19 and 4 at 3.58 Å)", "Cl": "2 Mg at 2.43 Å (180° apart)"}, "shortest_distances_of_other_pairs_Å": {"In–Cl": 3.53}, "lowest_mixture_of_other_formulas": [{"formula": "InBr", "space_group": "Cmcm", "share_of_atoms": 0.571, "formation_energy_eV_per_atom": -0.741, "structure_is_from": "the Materials Project"}, {"formula": "MgBr2", "space_group": "P-3m1", "share_of_atoms": 0.214, "formation_energy_eV_per_atom": -1.71, "structure_is_from": "the Materials Project"}, {"formula": "MgCl2", "space_group": "R-3m", "share_of_atoms": 0.214, "formation_energy_eV_per_atom": -2.229, "structure_is_from": "the Materials Project"}], "energy_above_that_mixture_meV_per_atom": 63}, "notes_on_the_results": {"notes": ["Through its 4 Br and 2 Cl, Mg shares edges with 8 In, and corners with 4 Mg (Mg–Cl/Br–Mg 180°) and 2 In. Through its 7 Br, In shares faces with 2 In, edges with 4 Mg and 7 In, and corners with 1 Mg and 6 In.", "No moments survive from a start with parallel spins.", "The band gap is direct, at a point near k = (0.49, 0, 0). Here k is in the reciprocal axes of the conventional cell."], "on_the_method": {"known_error": "On compounds with a large volume per atom in our tests, it missed measured formation enthalpies by 0.06 eV per atom and volumes by 1.7% on average. Its competing phases and elements may have used any of our builds. Put on one zero, their energies agreed within 0.13 meV per atom in nine of ten, but about one magnetic run in fifty ended in another state."}}, "run_times": {"relaxation_and_ground_state": ["The learned potential PET-MAD, first guess at the structure, which DFT may not use (7 atoms): 10 s on 4 vCPUs (Intel Xeon).", "r²SCAN+rVV10 single point (7 atoms, 48 k-points, spin-polarised): 7 s on 4 vCPUs (Intel Xeon).", "r²SCAN+rVV10 relaxation (7 atoms, 48 k-points, 6 steps): 16 s on 4 vCPUs (Intel Xeon).", "r²SCAN+rVV10 relaxation (7 atoms, 240 k-points, 2 steps): 6 s on 16 vCPUs (Intel Xeon).", "r²SCAN+rVV10 single point with band energies, 2 runs (7 atoms, 48 k-points): 10 s (bands at 15 k-points) and 17 s (bands at 79 k-points) on 4 vCPUs (Intel Xeon).", "Together these used 5.6 vCPU-minutes."]}}